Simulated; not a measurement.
{"formula": "Ca2Ir5Ga4", "space_group": "Fmmm", "property": "Bader charges", "method": {"name": "r²SCAN, with Bader's analysis of the density", "program": "our DFT code", "known_error": "In our tests on over 100 crystals, our DFT code's and VASP's mean charges of an element differed by 0.01 e in the median, and by about 0.3 e at most, in perchlorates, where our DFT code's match a calculation with all the electrons."}, "notes": ["Sites are numbered by element in the order of the structure's list, and are given only where an element's atoms differ by 0.05 e or more.", "A Bader charge is not an oxidation state: in a salt it's usually smaller, and in an alloy it also counts how the atoms share the space.", "Our own script averages the atoms' charges, and gives any maximum of the density on a bond between two like atoms of a non-metal or metalloid to those atoms.", "Electrons between the atoms, as in an electride, count as an atom's unless the density has a maximum there.", "The values leave out spin–orbit coupling."], "structure": {"cell": {"a": 5.657, "b": 9.612, "c": 14.788}, "sites": [["Ca", "8i", 0, 0, 0.3775], ["Ir", "4a", 0, 0, 0], ["Ir", "8e", 0.25, 0.25, 0], ["Ir", "8f", 0.25, 0.25, 0.25], ["Ga", "16m", 0, 0.1575, 0.131]], "relaxed_in": "r²SCAN", "starting_structure": "a calculated one from the Alexandria database"}, "values": {"mean_charges_e": {"Ca": 1.47, "Ir": -0.98, "Ga": 0.49}, "charges_of_unlike_sites_e": {"Ir1": -0.99, "Ir2": -0.85, "Ir3": -1.11}, "mean_basin_volumes_Å3": {"Ca": 13.8, "Ir": 23.6, "Ga": 13.9}}, "ground_state": {"method": "r²SCAN", "program": "our DFT code", "energy_above_hull_meV_per_atom": 75, "magnetic_order": "none"}, "run_times": {"this_property": ["Our DFT code, r²SCAN single point with Bader charges (11 atoms, 448 k-points): 79 s on 4 vCPUs (Intel Xeon)."]}}